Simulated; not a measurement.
{"formula": "Sr2GaAsSe5", "space_group": "Cmc2_1", "property": "lattice thermal conductivity", "of": {"temperature_K": 300}, "method": {"name": "harmonic phonons by finite displacements in r²SCAN+rVV10", "program": "Our DFT code for the forces and phonopy 4.13 for the interpolation, with our own scripts for the force constants and sums", "known_error": "In our tests of r²SCAN, 11 of 136 crystals with a measured structure had an imaginary mode, and in 7 crystals whose lowest mode was at 20i to 73i cm⁻¹, VASP's lay within 9 cm⁻¹ of it."}, "notes": ["Wavevectors q are in the reciprocal axes of the conventional cell. After ≡ comes the shortest equivalent one.", "The remaining notes are on the crystal's structure and ground state.", "The gap in r²SCAN+rVV10 is typically 20 to 30% too narrow, by our tests."], "caution": "Some of these results are doubtful; see the notes after them.", "values": {"conductivity_W_per_m_K": null}, "structure": {"cell": {"a": 4.032, "b": 18.259, "c": 12.515}, "sites": [["Sr", "4a", 0, 0.1116, 0], ["Sr", "4a", 0, 0.1283, 0.378], ["Ga", "4a", 0, 0.4358, 0.2418], ["As", "4a", 0, 0.2183, 0.661], ["Se", "4a", 0, 0.0453, 0.6333], ["Se", "4a", 0, 0.2804, 0.0209], ["Se", "4a", 0, 0.3115, 0.3142], ["Se", "4a", 0, 0.3507, 0.6861], ["Se", "4a", 0, 0.4981, 0.905]], "relaxed_in": "r²SCAN+rVV10", "starting_structure": "a calculated one from the Alexandria database"}, "ground_state": {"method": "r²SCAN+rVV10", "program": "our DFT code", "energy_above_hull_meV_per_atom": 16, "magnetic_order": "none"}, "notes_on_the_results": {"notes": ["No conductivity was calculated, since the Boltzmann equation needs every phonon to be real.", "There are imaginary modes at 6 of the 6 wavevectors that were calculated. The lowest calculated mode is 83i cm⁻¹ at the zone-boundary point q = (1, 0, 0) ≡ (0, 1, 0). It has 59% of its kinetic energy on As and 40% on Se, and moves the atoms mostly along a. As moves furthest. So the crystal would distort at 0 K, unless zero-point motion prevents it. Heat can make such a structure stable, which harmonic phonons can't show."]}, "run_times": {"this_property": ["Our DFT code, r²SCAN+rVV10 single point, 145 runs: from 14 s (18 atoms, 80 k-points) to 4.5 min (36 atoms, 40 k-points) on 16 vCPUs, summing to 2.8 h.", "Our DFT code, r²SCAN DFPT permittivity and Born charges with their ground state (18 atoms, 40 k-points, further k-points of its own for the field's response): 1.8 min on 16 vCPUs (Intel Xeon).", "phonopy, phonon spectrum and thermal properties from given force constants (18 atoms): 5 s on 4 vCPUs (AMD EPYC).", "phonopy, phonon density of states from given force constants (18 atoms): 2 s on 4 vCPUs (AMD EPYC).", "Together these used 46 vCPU-hours."]}}